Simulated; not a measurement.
{"what": "Modifying a surface, as before an etch: added HCl, on bare bixbyite Y₂O₃(111)", "coverage": "1 HCl molecule in the cell, which is 0.5 per nm², or 1 for each (1×1) cell of the unreconstructed face", "series": "The coverage changes, through 1, 3, 6, 9, 12 and 18 in the cell.", "method": "Plane-wave PAW DFT in our DFT code, with a smooth cutoff centred on 570 eV, a Γ-centred 2×2 mesh, a dipole correction, and Gaussian smearing of 0.02 eV, extrapolated to zero. Slabs and gases were relaxed in r²SCAN+rVV10. RPBE, rev-vdW-DF2 and HSE06 are single points on the r²SCAN+rVV10 structures and lattice, and of those only rev-vdW-DF2 has dispersion. The cell keeps the untreated lattice, so a modified layer can be strained. Energies have no zero-point, thermal or spin–orbit terms, and none is a barrier. Each slab's energy had a search for lower electronic states, spin-polarised ones included (a lighter one in HSE06). Each gas is the lowest of a few shapes, in each functional's own lowest spin, which needn't be the measured ground state.", "starting_surface": "Y₄₈O₇₂, over 194.0 Å². The slab was cut from the bulk crystal, with 3 trilayers, of which the lowest is held. Its back is bare and relaxed.", "search": "Basin hopping with short anneals, on the learned potentials PET-MAD-XS and PET-MAD-S (1.6), which have no spin, tried 5,881 structures, with the added atoms on the surface, in its bonds and beneath it. The lowest structures with other added elements were also tried here, first on a learned potential. The surface's own atoms could move, but none was added or lost. A structure didn't count if a molecule had come off (but for a hydride that hydrogen bonds hold), if two like added atoms had bonded, if one lay among the held atoms, or if it stood over 6 Å above the starting top. DFT calculated 16 of them and relaxed 8, with PET-MAD-S choosing the optimiser's steps. The lowest in this cell needn't be the real surface's form, nor one that it can reach.", "known_errors": "This surface's values haven't been checked against measurements. On elemental metals, r²SCAN+rVV10 overbound 14 measured adatoms by a mean 12% of their bonds (0.41 eV), and RPBE erred by 5%. Against nine measured enthalpies of reactions among main-group gases, the bare electronic energies were off by a mean 2% (0.16 eV) in r²SCAN+rVV10, 8% in RPBE, 5% in rev-vdW-DF2 and 2% in HSE06. Against four of tungsten's fluorides, which also lack spin–orbit coupling, r²SCAN+rVV10 overbound by a mean 7% (0.9 eV). Removal energies haven't been checked against measurements, and aren't etch rates. They can jump by several eV between coverages, with how well the hole heals. Of about 1,600 whose remaining atoms another calculation also reached, a fifth were over 10% lower with the rest in its lowest known form. RPBE's removal energies can be far below the others'. In one test each on Si, TiN and HfO₂, relaxing the slabs in RPBE at its own volume raised them by 1, 5 and 19% (up to 0.65 eV), which closed under a fifth of that difference. A second search, twice as hard and from another seed, ended over 0.05 eV a cell above or below the first in 3 of 78 plain overlayers, and in 33 of 76 rebuilt layers. Those 33 differed by a median 3% of the mean reaction energy (0.04 eV), and four by over 10%. On the same structures and one k-point, VASP differed from our DFT code by a mean 0.7% in both 173 reaction energies (0.01 eV) and 100 removal energies (0.03 eV).", "lowest_structure_in_r²SCAN+rVV10": "The added atoms lie on the surface, and break none of its back bonds. Still whole: 0 of the 1 HCl.", "reaction_energies_eV (negative is downhill)": [{"reaction": "HCl(g) → HCl(surface, split or whole)", "mean_from_the_starting_surface": {"r²SCAN+rVV10": -3.53, "RPBE": -2.7, "rev-vdW-DF2": -3.2, "HSE06": -3.23}, "methods_on_its_sign": "they agree"}], "the_modified_layer": {"about": "All in r²SCAN+rVV10, as means over each group. For the surface's own atoms, two numbers are the values before and after the modification. Bonds are judged by distance. A back bond joins two of the starting surface's atoms, other than H and terminal groups, and counts as broken once it's 25% longer or another atom has gone into it. ICOHP (more negative for a stronger covalent bond, and not a bond energy) and the bond order ICOBI come from our DFT code's own, still provisional projection, and compare only between bonds of the same elements. Bader's charges are left out where their basins are in doubt. Löwdin's depend on the projection, and show only trends. An H on an anion can lie near enough to Y to count as bonded to it, here and in the removals, which is only a contact.", "added_atoms": [{"atoms": "1 Cl, bonded to 3 Y", "height_over_those_Å": 1.85, "Bader_charge_e": -0.82, "Löwdin_charge_e": -0.44, "Cl–Y": {"length_Å": 2.934, "range_Å": [2.86, 3.01], "ICOHP_eV": -1.97, "ICOBI": 0.29}}, {"atoms": "1 H, bonded to 1 O", "height_over_those_Å": 0.95, "Bader_charge_e": 0.57, "Löwdin_charge_e": 0.41, "H–O": {"length_Å": 0.962, "ICOHP_eV": -9.35, "ICOBI": 0.82}}], "lowest_and_highest_added_atom_over_the_starting_top_Å": [0.88, 1.15], "mean_distance_to_the_nearest_like_added_atom_Å": {"Cl": 14.97, "H": 14.97}, "the_surface's_atoms": [{"atoms": "1 O, bonded to 1 H of the added atoms", "rise_Å": 0.21, "Bader_charge_e": [-1.44, -1.36], "change_of_Löwdin_charge_e": -0.01, "back_bonds_an_atom": {"before": 3.0, "kept": 3.0}, "kept_back_bonds": {"to": "Y", "length_Å": [2.198, 2.403], "ICOHP_eV": [-4.43, -2.7], "ICOBI": [0.621, 0.326]}}, {"atoms": "3 Y, bonded to 1 Cl of the added atoms", "rise_Å": 0.09, "Bader_charge_e": [2.18, 2.21], "change_of_Löwdin_charge_e": -0.01, "back_bonds_an_atom": {"before": 5.0, "kept": 5.0}, "kept_back_bonds": {"to": "O", "length_Å": [2.231, 2.265], "ICOHP_eV": [-4.04, -3.73], "ICOBI": [0.555, 0.501]}}], "broken_back_bonds_in_the_cell": 0}, "levels_eV": {"about": "The edges are the highest filled and lowest empty levels on the mesh, from the vacuum over the top face. The whole slab's are often states of its untreated back, so the upper half's take only levels with a third or more of their weight above about the starting slab's middle, and can jump by 1 eV or more as a level crosses that share. They are a thin slab's, which may be surface states, and aren't the bulk's ionisation energy or electron affinity.", "edges": {"r²SCAN+rVV10": {"before": {"whole_slab": [-5.7, -2.19], "upper_half": [-5.7, -2.19]}, "after": {"whole_slab": [-5.75, -2.22], "upper_half": [-5.87, -2.0]}}, "HSE06": {"before": {"whole_slab": [-6.37, -1.99], "upper_half": [-6.37, -1.99]}, "after": {"whole_slab": [-6.41, -2.01], "upper_half": [-6.54, -1.79]}}}, "rise_of_the_vacuum_level_over_the_held_atoms'_potential": {"r²SCAN+rVV10": 0.05, "RPBE": 0.06, "rev-vdW-DF2": 0.04, "HSE06": 0.06}}, "other_structures": {"others_that_r²SCAN+rVV10_relaxed_to_within_0.01_to_0.2_eV_a_cell": 2, "some_with_other_sites_or_bonds (which needn't be the next lowest)": [{"r²SCAN+rVV10_energy_above_this_one_eV_a_cell": 0.54, "added_atoms": "1 Cl bonded to 3 Y; 1 H bonded to 1 O. Broken bonds of the surface's own: 2. New ones: 2."}]}, "structure": {"about": "Relaxed in r²SCAN+rVV10, in Cartesian Å, and without its 62 deepest atoms.", "cell": [[14.966, 0.0, 0.0], [-7.483, 12.961, 0.0], [0.0, 0.0, 28.0]], "added": ["H -5.58 12.06 11.19", "Cl -3.78 8.79 10.91"], "others": ["O -5.69 11.96 10.24", "O 5.67 11.95 10.02", "O 0.00 2.06 10.01", "O 7.25 8.66 9.73", "O 11.37 2.33 9.71", "O 3.79 1.93 9.71", "O 4.01 8.61 9.58", "O 5.75 5.51 9.57", "O 7.30 2.23 9.57", "O 9.40 5.23 9.57", "O -2.06 5.21 9.56", "O -2.00 12.16 9.54", "Y 9.09 9.77 9.22", "Y 5.40 3.34 9.22", "Y 9.36 3.02 9.22", "Y 7.67 6.58 9.20", "Y 14.88 0.02 9.18", "Y 11.53 0.18 9.15", "Y 1.84 2.84 9.12", "Y 11.21 6.49 9.10", "Y 5.62 9.98 9.01", "Y 7.39 0.06 8.99", "Y 3.85 6.53 8.99", "Y -1.66 3.13 8.99", "Y -3.93 12.86 8.89", "Y -1.96 10.05 8.88", "Y 2.16 9.52 8.79", "Y -0.33 6.30 8.75", "O 0.28 10.71 8.72", "O 1.67 7.30 8.66", "O -1.91 7.84 8.53", "O 9.46 0.74 8.39", "O 3.39 4.38 8.39", "O 9.51 7.83 8.31", "O 3.61 11.13 8.24", "O 0.34 4.24 8.23", "O -4.05 10.62 8.22", "O 7.63 10.97 8.03", "O 1.68 1.00 7.96", "O 13.20 0.93 7.95", "O 5.75 3.23 7.05", "O 9.28 3.36 7.05", "O 7.39 6.34 7.04", "O 11.32 6.17 6.85", "O 7.14 0.06 6.82", "O 3.97 6.74 6.82", "O 5.47 9.47 6.71", "O -2.01 3.50 6.68", "O 4.05 0.01 6.66", "O -1.73 9.97 6.64", "O 1.96 9.44 6.61", "O -0.28 6.51 6.57", "Y 9.11 1.17 6.22", "Y 3.95 4.48 6.22", "Y 0.27 10.91 6.22", "Y -2.14 7.76 6.22", "Y 1.83 7.22 6.20", "Y 9.39 7.28 6.19"]}, "beyond_DFT": {"method": "The RPA is exact exchange and the random-phase approximation's correlation on PBEsol's orbitals, in our DFT code, as single points without spin on the r²SCAN+rVV10 structures, and rSE adds renormalised single excitations. The slabs have one shifted k-point, or 2×2 where that needed a large correction, and 10 Å or more of vacuum, and the response a cutoff of 200 eV, with our DFT code's own corrections for the mesh and that cutoff. A 2×2 mesh moved three such energies by at most 2%, and six with large corrections by 1 to 22% (about 0.02 eV at most). 400 eV moved three on Si(100) by about 1%. These values haven't been checked against measurements.", "k_mesh": "1×1", "reaction": "HCl(g) → HCl(surface, split or whole)", "mean_from_the_starting_surface_eV": {"RPA": -3.37, "RPA+rSE": -3.3}, "doubts": ["rSE may overbind on a metal with an empty d shell: against 13 measured adsorptions on TiO₂ it did so by a mean 29% (0.23 eV), where the plain RPA erred by 8%."]}, "run_times": ["r²SCAN+rVV10 relaxation of the starting surface in our DFT code, with other functionals' single points (120 atoms): 1,367 s on 16 vCPUs (Intel Xeon).", "r²SCAN+rVV10 relaxations of a gas in our DFT code, with other functionals' single points (2 atoms): 291 s on 8 vCPUs (AMD EPYC).", "relaxations with the treatment undone, on the learned potential PET-MAD-S (1.6): 32 s on 16 vCPUs (AMD EPYC 9755).", "HSE06 single points in our DFT code, from r²SCAN+rVV10's states (120 atoms): 60 s on one H200.", "basin hopping on the learned potentials PET-MAD-XS and PET-MAD-S (1.6), 2 runs (122 atoms): 868 to 1,050 s each on 16 vCPUs (AMD EPYC, Intel Xeon).", "r²SCAN+rVV10 relaxations of a coverage's candidates in our DFT code, with other functionals' single points (122 atoms): 1,769 s on 16 vCPUs (AMD EPYC).", "relaxations with a learned potential, and not DFT (122 atoms): 2 s on one shared H100.", "a look for atoms to remove, on the learned potential PET-MAD-S (1.6): 2 s on 16 vCPUs (Intel Xeon).", "HSE06 single points in our DFT code, from r²SCAN+rVV10's states (122 atoms): 1,824 s on 32 vCPUs (AMD EPYC).", "the RPA on PBEsol's orbitals, in our DFT code, 3 runs (2 to 122 atoms): 12 to 107 s each on one H100."]}